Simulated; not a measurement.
{"formula": "Ta2V3Sn", "space_group": "P6_3/mmc", "property": "electric field gradients and quadrupole couplings", "method": {"name": "r²SCAN", "program": "dft", "known_error": "In our tests on 74 crystals, 83 quadrupole couplings of various elements lay typically 10% from the measured ones, and within 25% four times in five, though small ones can be far off."}, "notes": ["The gradients are for atoms at rest. Vzz is the tensor's principal value of largest size. A coupling is the size of eQVzz/h, for the isotope's tabulated quadrupole moment Q (Stone, IAEA, INDC(NDS)-0833, 2021).", "Spin–orbit coupling is left out, which can move the gradients at and beside Ta and Sn. In our tests it moved some heavy elements' by next to nothing, and Bi's in Bi₂Se₃ by over half."], "caution": "Some of these results are doubtful; see the notes after them.", "values": {"sites": {"Ta": {"Vzz_1e21_V_per_m2": -9.44, "asymmetry": 0.0, "isotope": "181Ta", "quadrupole_coupling_size_MHz": 723, "highest_NQR_line_MHz": 155}, "V": {"Vzz_1e21_V_per_m2": 2.12, "asymmetry": 0.9, "Vzz_axis": "along c", "isotope": "51V", "quadrupole_coupling_size_MHz": 2.67, "highest_NQR_line_MHz": 0.522}, "Sn": {"Vzz_1e21_V_per_m2": -9.93, "asymmetry": 0.0}}}, "structure": {"cell": {"a": 5.057, "c": 8.676}, "sites": [["Ta", "4f", "1/3", "2/3", 0.0647], ["V", "6h", 0.8219, 0.6438, 0.25], ["Sn", "2a", 0, 0, 0]], "relaxed_in": "r²SCAN", "starting_structure": "a guess, made by putting other elements into another crystal's structure, and relaxing or resizing it with learned potentials"}, "ground_state": {"method": "r²SCAN", "program": "dft", "energy_above_hull_meV_per_atom": 57, "magnetic_order": "none"}, "notes_on_the_results": {"notes": ["By Löwdin's projections, V's d orbitals hold 4.04 electrons, and dxy + dx²−y² − (dxz + dyz)/2 − dz² is +0.23, with z along the axis of Vzz. These counts move charge from anions to cations, so they compare only between sites with like neighbours, and to about 0.03 electron. A positive imbalance makes Vzz more positive, but uneven p orbitals, which aren't counted, often outweigh it.", "At Ta and Sn, a coarser mesh of k-points may change the gradient by up to a quarter, or by 0.04 × 10²¹ V/m² where it is small.", "Where the asymmetry is near 1, Vzz's sign and axis say little."]}, "run_times": {"this_property": ["r²SCAN single point with electric field gradients (12 atoms, 1,352 k-points): 12 s on 16 vCPUs (AMD EPYC).", "r²SCAN single point with electric field gradients (12 atoms, 600 k-points): 15 s on 4 vCPUs (AMD EPYC).", "r²SCAN single point (12 atoms, 600 k-points): 26 s on 4 vCPUs (AMD EPYC).", "Together these used 5.9 vCPU-minutes."]}}